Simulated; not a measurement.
{"formula": "PrMn2Si2", "space_group": "I4/mmm", "property": "surface energy and work function", "of": {"face": "(1 0 3)", "termination": "Mn, with Si at 0.28 Å beneath it as cut"}, "method": {"name": "r²SCAN on a slab", "program": "our DFT code", "known_error": "In our r²SCAN tests on four faces of Fe and Ni, work functions were 0.25 to 1.0 eV too low, and Fe's mean surface energy matched measurement; other magnets' are untested."}, "notes": ["The slab was started in the crystal's magnetic order, and no other was tried at the face.", "The surface stress is rough: in our test on one face of a metal, it went from 0.8 to 1.9 N/m with the mesh and the thickness.", "The moments are sizes, for each element's outermost atoms, however deep those lie. Each is within a sphere whose radius is about 0.4 of its atom's shortest bond, so a change in that bond at the face changes the value by that alone.", "The slab is bare and stoichiometric. A learned potential (PET-OMat) chose its cut and starting positions, from which r²SCAN relaxed it. A reconstruction may have been missed, and no other thickness was tried.", "The remaining notes are on the crystal's structure and ground state.", "Pr is calculated as trivalent, with its 4f electrons held in the core, so their moment and levels are left out. Its PAW file is pslibrary's, regenerated with an added f projector that was set by agreement with VASP.", "r²SCAN can give a metal moments that are too large, or that the real one lacks, and can choose the wrong order.", "r²SCAN's large moments on Mn made several metals' volumes over 5% too large in our tests."], "caution": "The crystal's structure or ground state is in some doubt; see the notes after the results.", "structure": {"cell": {"a": 4.149, "c": 10.482}, "sites": [["Pr", "2a", 0, 0, 0], ["Mn", "4d", 0, 0.5, 0.25], ["Si", "4e", 0, 0, 0.382]], "relaxed_in": "r²SCAN", "starting_structure": "a measured one from the Crystallography Open Database", "slab": {"atoms": 20, "thickness_A": 10.7, "surface_cell": {"a": 4.15, "b": 8.4, "gamma": 104.3}}}, "values": {"surface_energy_J_per_m2": 1.22, "work_function_eV": 3.69, "tensile_surface_stress_averaged_over_directions_N_per_m": 0.6, "outer_atoms_move_out_from_slab_middle_A": {"Mn": -0.16}, "moment_within_spheres_of_topmost_atoms_μB": {"Mn": 3.85}, "their_moment_within_spheres_in_the_crystal_μB": {"Mn": 3.46}}, "ground_state": {"method": "r²SCAN", "program": "our DFT code", "energy_above_hull_meV_per_atom": 0, "magnetic_order_without_4f_moments": "antiferromagnetic"}, "notes_on_the_results": {"notes": ["The cut breaks 17.8 Pr–Mn (3.34 Å), 11.8 Pr–Si (3.18 Å), 5.9 Mn–Mn (2.93 Å), 5.9 Mn–Si (2.49 Å) and 3.0 Si–Si (2.47 Å) bonds per nm², for the two new faces together.", "The remaining notes are on the crystal's structure and ground state.", "Its volume ends 6% larger than in the measured structure from which it began, which is beyond the usual error."]}, "run_times": {"this_property": ["The learned potential PET-OMat, first guess at the structure, which DFT may not use (5 atoms): 17 s on 4 vCPUs (AMD EPYC).", "The learned potential PET-OMat, screening and relaxations of candidate slabs, 3 runs (at most 96 atoms): from 31 s (1 face) to 2.1 min (13 faces) on 16 vCPUs (AMD EPYC), summing to 3.6 min.", "Our DFT code, r²SCAN relaxation in a fixed cell, 5 runs (spin-polarised, cell with vacuum): from 21 s (10 atoms, 81 k-points, 4 steps) to 2.1 min (30 atoms, 36 k-points, 5 steps) on 16 vCPUs (AMD EPYC), summing to 5.1 min.", "Our DFT code, r²SCAN single point, 10 runs (spin-polarised): from 29 s (10 atoms, 196 k-points, cell with vacuum) to 1.9 min (30 atoms, 70 k-points, cell with vacuum) on 16 vCPUs (AMD EPYC), summing to 9.7 min.", "Together these used 4.9 vCPU-hours.", "These runs were for 5 cuts of its faces together."]}}